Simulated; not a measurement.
{"formula": "LiCaAlF6", "space_group": "P-31c", "property": "formation and cohesive energy", "units": {"formation energy": "eV per atom", "cohesive energy": "eV per atom"}, "notes": ["The measured volume is a single paper's, mostly at room temperature, and other papers' can differ from it by 1 or 2%.", "These energies are for 0 K, without zero-point motion, and without spin–orbit coupling unless their method names it.", "The starting structure is a measured one from the Crystallography Open Database, with 18 atoms in the primitive cell.", "A method without structure_from relaxed the crystal itself. Its time sums all of its runs on this crystal, with any search of magnetic orders. A method with structure_from starts from that ground state, whose runs its time leaves out, and so does one with relaxed_again_from, which then relaxes the crystal by its own method. Runs on elements and free atoms, which many crystals share, are mostly left out too. Machines differ, so like runs' times can differ severalfold. K-points are counted before symmetry."], "calculated": {"the local density approximation": [{"method": "LDA", "program": "our DFT code", "notes": ["Its PAW files were made for PBE, and in tests two programs' LDA formation energies typically differed by 0.01 eV per atom, and by 0.02 in oxides."], "values": {"formation energy": -3.833}, "volume_above_measured_percent": -5.8, "vCPU_hours": 0.069, "longest_run": "Our DFT code, LDA single point with band energies (18 atoms, 75 k-points, bands at 55 k-points): 24 s on 4 vCPUs (Intel Xeon)"}], "GGAs": [{"method": "BLYP", "program": "our DFT code", "values": {"formation energy": -3.739}, "volume_above_measured_percent": 5.8, "vCPU_hours": 0.059, "longest_run": "Our DFT code, BLYP relaxation (18 atoms, 48 k-points, 7 steps): 15 s on 4 vCPUs (Intel Xeon)"}, {"method": "PBE", "program": "our DFT code", "values": {"formation energy": -3.568}, "volume_above_measured_percent": 4.0, "vCPU_hours": 0.053, "longest_run": "Our DFT code, PBE single point with band energies (18 atoms, 48 k-points, bands at 51 k-points): 13 s on 4 vCPUs (Intel Xeon)"}, {"method": "PBEsol", "program": "our DFT code", "values": {"formation energy": -3.589}, "volume_above_measured_percent": -0.2, "vCPU_hours": 0.054, "longest_run": "Our DFT code, PBEsol single point (18 atoms, 256 k-points): 20 s on 4 vCPUs (Intel Xeon)"}, {"method": "revPBE", "program": "our DFT code", "values": {"formation energy": -3.449}, "volume_above_measured_percent": 8.6, "vCPU_hours": 0.064, "longest_run": "Our DFT code, revPBE single point with band energies (18 atoms, 48 k-points, bands at 52 k-points): 23 s on 4 vCPUs (Intel Xeon)"}, {"method": "RPBE", "program": "our DFT code", "values": {"formation energy": -3.456}, "volume_above_measured_percent": 9.6, "vCPU_hours": 0.06, "longest_run": "Our DFT code, RPBE single point with band energies (18 atoms, 48 k-points, bands at 52 k-points): 17 s on 4 vCPUs (Intel Xeon)"}], "GGAs with dispersion forces": [{"method": "BEEF-vdW", "program": "VASP 6.6.1", "values": {"formation energy": -3.719}, "volume_above_measured_percent": 5.8}, {"method": "optB86b-vdW", "program": "VASP 6.6.1", "values": {"formation energy": -3.73}, "volume_above_measured_percent": 0.7}, {"method": "optB88-vdW", "program": "VASP 6.6.1", "values": {"formation energy": -3.82}, "volume_above_measured_percent": 0.7}, {"method": "PBE+D3", "program": "our DFT code", "values": {"formation energy": -3.609}, "volume_above_measured_percent": 1.4, "vCPU_hours": 0.07, "longest_run": "Our DFT code, PBE+D3 single point (18 atoms, 256 k-points): 20 s on 4 vCPUs (Intel Xeon)"}, {"method": "rev-vdW-DF2", "program": "VASP 6.6.1", "values": {"formation energy": -3.717}, "volume_above_measured_percent": 1.0}, {"method": "revPBE+D3", "program": "our DFT code", "values": {"formation energy": -3.527}, "volume_above_measured_percent": 3.1, "vCPU_hours": 0.066, "longest_run": "Our DFT code, revPBE+D3 single point with band energies (18 atoms, 48 k-points, bands at 51 k-points): 19 s on 4 vCPUs (Intel Xeon)"}, {"method": "rVV10", "program": "VASP 6.6.1", "values": {"formation energy": -3.74}, "volume_above_measured_percent": 1.4}, {"method": "vdW-DF-cx", "program": "VASP 6.6.1", "values": {"formation energy": -3.661}, "volume_above_measured_percent": 1.4}, {"method": "vdW-DF2", "program": "VASP 6.6.1", "values": {"formation energy": -3.913}, "volume_above_measured_percent": 4.7}, {"method": "vdW-DF3-opt2", "program": "VASP 6.6.1", "values": {"formation energy": -3.745}, "volume_above_measured_percent": 0.1}], "meta-GGAs": [{"method": "LAK", "program": "VASP 6.6.1", "values": {"formation energy": -3.946}, "volume_above_measured_percent": -0.9}, {"method": "MS2", "program": "VASP 6.6.1", "values": {"formation energy": -3.58}, "volume_above_measured_percent": -0.3}, {"method": "r²SCAN", "program": "our DFT code", "values": {"formation energy": -3.867, "cohesive energy": 5.26}, "volume_above_measured_percent": -0.7, "vCPU_hours": 0.073, "longest_run": "Our DFT code, r²SCAN single point with band energies (18 atoms, 48 k-points, bands at 55 k-points): 16 s on 4 vCPUs (Intel Xeon)"}, {"method": "r²SCAN", "program": "VASP 6.6.1", "values": {"formation energy": -3.883, "cohesive energy": 5.25}, "volume_above_measured_percent": -0.8}, {"method": "r²SCAN+D3", "program": "our DFT code", "values": {"formation energy": -3.89}, "volume_above_measured_percent": -1.8, "vCPU_hours": 0.067, "longest_run": "Our DFT code, r²SCAN+D3 single point with band energies (18 atoms, 48 k-points, bands at 55 k-points): 19 s on 4 vCPUs (Intel Xeon)"}, {"method": "r²SCAN+D4", "program": "our DFT code", "values": {"formation energy": -3.891}, "volume_above_measured_percent": -1.5, "vCPU_hours": 0.071, "longest_run": "Our DFT code, r²SCAN+D4 single point with band energies (18 atoms, 48 k-points, bands at 55 k-points): 19 s on 4 vCPUs (Intel Xeon)"}, {"method": "r²SCAN+rVV10", "program": "our DFT code", "values": {"formation energy": -3.901, "cohesive energy": 5.33}, "volume_above_measured_percent": -2.0, "vCPU_hours": 0.12, "longest_run": "Our DFT code, r²SCAN+rVV10 relaxation (18 atoms, 48 k-points, 7 steps): 13 s on 16 vCPUs (AMD EPYC)"}, {"method": "SCAN", "program": "VASP 6.6.1", "values": {"formation energy": -3.9}, "volume_above_measured_percent": -1.7}], "hybrid functionals": [{"method": "B3LYP", "program": "our DFT code", "values": {"formation energy": -3.92}, "volume_above_measured_percent": 2.3, "vCPU_hours": 0.38, "longest_run": "Our DFT code, B3LYP relaxation (18 atoms, 32 k-points, 6 steps): 53 s on 16 vCPUs (AMD EPYC)"}, {"method": "HSE06", "program": "our DFT code", "values": {"formation energy": -3.739}, "volume_above_measured_percent": 0.9, "vCPU_hours": 0.32, "longest_run": "Our DFT code, HSE06 single point with band energies (18 atoms, 32 k-points, bands at 1 k-point): 25 s on 16 vCPUs (Intel Xeon)"}, {"method": "HSE06+D3", "program": "our DFT code", "values": {"formation energy": -3.775}, "volume_above_measured_percent": -1.9, "vCPU_hours": 0.37, "longest_run": "Our DFT code, HSE06+D3 relaxation (18 atoms, 32 k-points, 4 steps): 32 s on 16 vCPUs (AMD EPYC)"}, {"method": "HSEsol", "program": "our DFT code", "values": {"formation energy": -3.774}, "volume_above_measured_percent": -2.1, "vCPU_hours": 0.72, "longest_run": "Our DFT code, HSEsol relaxation (18 atoms, 32 k-points, 4 steps): 2.1 min on 16 vCPUs (AMD EPYC)"}, {"method": "PBE0", "program": "our DFT code", "values": {"formation energy": -3.752}, "volume_above_measured_percent": 0.8, "vCPU_hours": 0.3, "longest_run": "Our DFT code, PBE0 relaxation (18 atoms, 32 k-points, 5 steps): 28 s on 16 vCPUs (AMD EPYC)"}, {"method": "r²SCAN0", "program": "our DFT code", "values": {"formation energy": -3.971}, "volume_above_measured_percent": -2.1, "vCPU_hours": 0.37, "longest_run": "Our DFT code, r²SCAN0 relaxation (18 atoms, 32 k-points, 5 steps): 41 s on 16 vCPUs (Intel Xeon)"}, {"method": "r²SCANh", "program": "our DFT code", "values": {"formation energy": -3.91}, "volume_above_measured_percent": -1.1, "vCPU_hours": 0.24, "longest_run": "Our DFT code, r²SCAN single point with band energies (18 atoms, 48 k-points, bands at 55 k-points): 20 s on 4 vCPUs (Intel Xeon)"}]}, "without_a_value": [{"methods": ["AM05 in VASP"], "why": "It ran, and gave no value of this that we count. Its report says: Elemental F couldn't be calculated in AM05, so there is no formation energy."}, {"methods": ["revTPSS in VASP"], "why": "Our set-up doesn't run it."}, {"methods": ["OFR2 in VASP"], "why": "Our set-up doesn't run it."}]}